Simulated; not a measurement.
{"material": "amorphous Nb₀.₇Al₀.₃O₂.₂ on GaP", "family": "amorphous insulators on silicon, germanium and other cubic channels", "design": {"channel": "GaP", "host": "Nb", "guest": "Al", "share": 0.3, "nitrogen": 0}, "what": "one periodic stack of amorphous Nb₀.₇Al₀.₃O₂.₂ and GaP(001), with two interfaces", "formula": "Al12Ga48Nb28O100P40", "method": "A stack is periodic, with two abrupt interfaces on GaP(001), and has no native oxide, interlayer, hydrogen or fixed charge. Both of the channel's faces end in Ga. The insulator has just enough extra anions to take the electrons of the faces' cut bonds. The insulator was melted and quenched between the faces by the learned potential PET-MAD, with every mass set to 25 u, under restraints that keep the channel whole, its back bonds free of anions, the anions apart and the film unpolarised. Then r²SCAN relaxed it for up to about eight steps at one k-point, with the channel's inner planes held, and lined up the two sides by the potentials at their atoms. The insulator's edges are medians over 6 cells of the glass alone, which PET-MAD quenched and r²SCAN relaxed. They are from PBE0 with 1/ε∞ of exact exchange, in one snapshot of PET-MAD's zero-point and 300 K vibrations. The channel's edges are HSE06's at r²SCAN's lattice, with the valence edge raised as spin–orbit coupling raises r²SCAN's. The code is our DFT code, but for the channel's lattice and spin–orbit shift and the glass's ε∞, which are VASP's.", "check_against_measurements": {"summary": "This method failed its check, against internal photoemission from one group on 12 channels and photoemission from seven groups on silicon. Between channels, a change in the insulator's conduction edge over the channel's valence edge was 0.68 eV off (root mean square), where 0.5 was allowed and predicting no change gives 0.70. A change of insulator was 0.69 eV off for electrons, against 0.64, and 0.87 for holes, against 0.92. Without silica, both were about twice as far off as predicting no change. Against internal photoemission, the conduction edges of insulators other than silica lay 0.5 eV too low on silicon, on average, and 0.5 eV too high on germanium. Barriers for holes were 0.7 eV too high on average, and Al₂O₃'s and HfO₂'s on silicon 0.9 to 2.3 eV too high. Nine of the alloy channels weren't compared, SiGe among them. The channel's gap, which the barrier for electrons subtracts, is unchecked, as are the density, the permittivity and the bonds.", "properties": {}}, "caveats": ["The potential feels no long-range field, and it sets where the ions near the interface end up, and so the interface's dipole. Melting eight pairs again in r²SCAN moved their mean barriers by up to 0.7 eV, and the standard errors leave that out.", "A stack has a gap if r²SCAN gives it over 0.3 eV at its one k-point. The others are averaged in, and the mean is unsound if they are the majority.", "By our own rule, a cell is partly crystallised if its cations' strongest Bragg peak is over half a perfect crystal's. Glassy ones have 0.15 to 0.4 of it, and some lie between.", "The hybrid's gaps of these glasses can miss those of real films by about 2 eV either way. Silica's is 9.9 eV against a measured 8.9 (Afanas'ev and Stesmans, 2000)."], "this_stack": {"electron_barrier_ev": 0.393, "hole_barrier_ev": 3.168, "r2scan_gap_at_one_k_point_ev": 1.599}, "mean_of_all_stacks": {"electron_barrier_ev": 0.518, "hole_barrier_ev": 3.042, "percent_with_a_gap": 100.0}, "partly_crystallised": false, "strongest_bragg_peak_of_the_cations": 0.328, "mean_atom_of_the_channel_faces": {"bonds_to_insulator_anions": 2.0, "bonds_to_insulator_cations": 0.125, "bonds_along_the_face": 0.0, "share_with_under_four_bonds": 0.0}, "largest_force_left_ev_angstrom": 0.07, "quench_ps": 13.8, "structure_from_learned_potential": {"lattice_angstrom": [[10.9, 0.0, 0.0], [0.0, 10.9, 0.0], [0.0, 0.0, 34.738]], "sites_fractional": [["Ga", 0.0343, 0.0232, 0.3937], ["Ga", 0.2383, 0.2431, 0.3906], ["Ga", 0.0073, 0.5087, 0.387], ["Ga", 0.2295, 0.7286, 0.3915], ["Ga", 0.5211, 0.018, 0.3914], ["Ga", 0.7514, 0.2349, 0.3953], ["Ga", 0.5278, 0.5022, 0.3911], ["Ga", 0.7207, 0.7242, 0.39], ["P", 0.1291, 0.3767, 0.3508], ["P", 0.3813, 0.1313, 0.3539], ["P", 0.1302, 0.8763, 0.354], ["P", 0.3766, 0.6183, 0.3555], ["P", 0.6399, 0.3688, 0.3531], ["P", 0.8847, 0.1233, 0.3553], ["P", 0.6258, 0.8768, 0.3528], ["P", 0.8739, 0.6301, 0.3519], ["Ga", 0.0, 0.251, 0.3138], ["Ga", 0.2563, 0.0025, 0.3145], ["Ga", 0.001, 0.7543, 0.3139], ["Ga", 0.2538, 0.5023, 0.3133], ["Ga", 0.5046, 0.2531, 0.314], ["Ga", 0.7542, 0.001, 0.3147], ["Ga", 0.4974, 0.7503, 0.315], ["Ga", 0.7543, 0.5001, 0.3134], ["P", 0.125, 0.125, 0.2746], ["P", 0.375, 0.375, 0.2746], ["P", 0.125, 0.625, 0.2746], ["P", 0.375, 0.875, 0.2746], ["P", 0.625, 0.125, 0.2746], ["P", 0.875, 0.375, 0.2746], ["P", 0.625, 0.625, 0.2746], ["P", 0.875, 0.875, 0.2746], ["Ga", 0.0, 0.0, 0.2353], ["Ga", 0.25, 0.25, 0.2353], ["Ga", 0.0, 0.5, 0.2353], ["Ga", 0.25, 0.75, 0.2353], ["Ga", 0.5, 0.0, 0.2353], ["Ga", 0.75, 0.25, 0.2353], ["Ga", 0.5, 0.5, 0.2353], ["Ga", 0.75, 0.75, 0.2353], ["P", 0.125, 0.375, 0.1961], ["P", 0.375, 0.125, 0.1961], ["P", 0.125, 0.875, 0.1961], ["P", 0.375, 0.625, 0.1961], ["P", 0.625, 0.375, 0.1961], ["P", 0.875, 0.125, 0.1961], ["P", 0.625, 0.875, 0.1961], ["P", 0.875, 0.625, 0.1961], ["Ga", 0.0, 0.25, 0.1569], ["Ga", 0.25, 0.0, 0.1569], ["Ga", 0.0, 0.75, 0.1569], ["Ga", 0.25, 0.5, 0.1569], ["Ga", 0.5, 0.25, 0.1569], ["Ga", 0.75, 0.0, 0.1569], ["Ga", 0.5, 0.75, 0.1569], ["Ga", 0.75, 0.5, 0.1569], ["P", 0.125, 0.125, 0.1177], ["P", 0.375, 0.375, 0.1177], ["P", 0.125, 0.625, 0.1177], ["P", 0.375, 0.875, 0.1177], ["P", 0.625, 0.125, 0.1177], ["P", 0.875, 0.375, 0.1177], ["P", 0.625, 0.625, 0.1177], ["P", 0.875, 0.875, 0.1177], ["Ga", 0.9969, 0.0013, 0.0759], ["Ga", 0.2475, 0.2553, 0.078], ["Ga", 0.9998, 0.5007, 0.0778], ["Ga", 0.2485, 0.7573, 0.0769], ["Ga", 0.4976, 0.9989, 0.0772], ["Ga", 0.7543, 0.249, 0.0786], ["Ga", 0.4953, 0.5025, 0.0783], ["Ga", 0.7477, 0.7562, 0.0783], ["P", 0.134, 0.3873, 0.0374], ["P", 0.368, 0.1252, 0.0392], ["P", 0.1218, 0.8791, 0.0357], ["P", 0.3764, 0.634, 0.0382], ["P", 0.6283, 0.3767, 0.0424], ["P", 0.8683, 0.1265, 0.0344], ["P", 0.6256, 0.8801, 0.0362], ["P", 0.8754, 0.6332, 0.0418], ["Ga", 0.0146, 0.2496, 0.0029], ["Ga", 0.2287, 0.0227, 0.9971], ["Ga", 0.9997, 0.7416, 0.9967], ["Ga", 0.2309, 0.5504, 0.9955], ["Ga", 0.5114, 0.2411, 0.0059], ["Ga", 0.7219, 0.0186, 0.9926], ["Ga", 0.5167, 0.738, 0.9975], ["Ga", 0.7315, 0.5262, 0.0069], ["O", 0.5279, 0.0838, 0.7835], ["Nb", 0.4538, 0.7234, 0.659], ["O", 0.9755, 0.9515, 0.4378], ["Nb", 0.5133, 0.9946, 0.6037], ["O", 0.1802, 0.6794, 0.5253], ["Al", 0.697, 0.5919, 0.9285], ["O", 0.5251, 0.7825, 0.7037], ["Nb", 0.0206, 0.7137, 0.5418], ["O", 0.1898, 0.3549, 0.8285], ["O", 0.2587, 0.3223, 0.9239], ["O", 0.8395, 0.1872, 0.7269], ["Al", 0.4313, 0.1385, 0.6919], ["Nb", 0.8323, 0.8767, 0.5792], ["O", 0.3095, 0.5383, 0.4731], ["Nb", 0.872, 0.8693, 0.4694], ["Nb", 0.6364, 0.1516, 0.9168], ["Al", 0.2097, 0.5048, 0.8489], ["O", 0.9023, 0.4231, 0.8102], ["O", 0.7628, 0.2539, 0.9318], ["Nb", 0.6836, 0.7473, 0.8346], ["O", 0.0398, 0.5941, 0.6768], ["O", 0.7948, 0.5717, 0.6681], ["O", 0.7669, 0.9968, 0.4823], ["O", 0.5778, 0.1662, 0.4986], ["Nb", 0.3977, 0.3904, 0.4745], ["Nb", 0.6697, 0.1287, 0.7508], ["O", 0.7373, 0.1293, 0.8682], ["Nb", 0.9036, 0.5997, 0.7074], ["Al", 0.1884, 0.5385, 0.6693], ["O", 0.0583, 0.5389, 0.864], ["O", 0.8897, 0.0471, 0.5703], ["O", 0.9541, 0.9769, 0.7029], ["Nb", 0.9332, 0.3456, 0.4708], ["O", 0.2356, 0.0302, 0.4835], ["O", 0.2752, 0.2968, 0.44], ["O", 0.0576, 0.2399, 0.4842], ["O", 0.5162, 0.2625, 0.908], ["O", 0.3355, 0.2499, 0.5053], ["O", 0.3175, 0.2381, 0.6733], ["O", 0.3542, 0.4842, 0.8726], ["Nb", 0.4169, 0.428, 0.9276], ["O", 0.5661, 0.5114, 0.9065], ["Nb", 0.3652, 0.0445, 0.7723], ["O", 0.0672, 0.2751, 0.7621], ["O", 0.2917, 0.9918, 0.9488], ["O", 0.8433, 0.808, 0.5301], ["O", 0.9604, 0.1615, 0.8194], ["O", 0.446, 0.5988, 0.8075], ["Nb", 0.5235, 0.4954, 0.8443], ["Al", 0.6422, 0.8057, 0.7366], ["O", 0.1998, 0.444, 0.6292], ["O", 0.8659, 0.7063, 0.8321], ["O", 0.6126, 0.6243, 0.4114], ["O", 0.7834, 0.7452, 0.7206], ["Al", 0.8247, 0.8595, 0.9235], ["O", 0.1191, 0.1384, 0.9752], ["O", 0.9116, 0.9474, 0.7892], ["O", 0.5968, 0.1306, 0.9758], ["Al", 0.8518, 0.4501, 0.5602], ["O", 0.4507, 0.3593, 0.9748], ["O", 0.0269, 0.2787, 0.8836], ["O", 0.5171, 0.0103, 0.9002], ["O", 0.444, 0.0723, 0.563], ["O", 0.2101, 0.4433, 0.7102], ["O", 0.7977, 0.2369, 0.4492], ["O", 0.842, 0.4067, 0.511], ["O", 0.4908, 0.0867, 0.6467], ["Nb", 0.898, 0.3083, 0.7702], ["O", 0.4542, 0.9507, 0.434], ["O", 0.9959, 0.7314, 0.7396], ["O", 0.7363, 0.9859, 0.9409], ["O", 0.0576, 0.4911, 0.4782], ["O", 0.2299, 0.0949, 0.8049], ["Nb", 0.8094, 0.177, 0.5946], ["O", 0.3604, 0.8748, 0.79], ["O", 0.8268, 0.479, 0.893], ["O", 0.7871, 0.7807, 0.4357], ["Al", 0.6863, 0.1239, 0.4651], ["O", 0.0055, 0.7429, 0.4849], ["O", 0.4972, 0.396, 0.4321], ["O", 0.8398, 0.1479, 0.6463], ["O", 0.5626, 0.6183, 0.638], ["O", 0.1712, 0.1896, 0.6006], ["Nb", 0.3974, 0.9068, 0.9165], ["O", 0.7723, 0.7555, 0.6107], ["Nb", 0.3653, 0.7473, 0.8275], ["Nb", 0.3429, 0.9026, 0.4718], ["Al", 0.8625, 0.3767, 0.9315], ["Al", 0.9303, 0.1309, 0.6881], ["O", 0.0716, 0.2076, 0.6878], ["Nb", 0.9033, 0.8745, 0.7421], ["Nb", 0.8972, 0.5463, 0.8491], ["O", 0.7357, 0.5082, 0.5867], ["O", 0.3807, 0.0092, 0.7196], ["Nb", 0.8468, 0.0277, 0.844], ["O", 0.4403, 0.8446, 0.6194], ["O", 0.3054, 0.6494, 0.6672], ["O", 0.7942, 0.4926, 0.9595], ["O", 0.2514, 0.7699, 0.4443], ["O", 0.8994, 0.3102, 0.5817], ["O", 0.9954, 0.3201, 0.9541], ["O", 0.6374, 0.1169, 0.4155], ["Nb", 0.1562, 0.6218, 0.4713], ["O", 0.314, 0.8372, 0.8734], ["O", 0.5336, 0.3544, 0.8234], ["Nb", 0.1303, 0.2208, 0.9224], ["O", 0.7434, 0.7298, 0.9038], ["O", 0.5258, 0.7481, 0.8578], ["O", 0.8895, 0.4488, 0.7352], ["O", 0.4612, 0.7988, 0.9514], ["O", 0.321, 0.2115, 0.7468], ["O", 0.2285, 0.6507, 0.8258], ["O", 0.7095, 0.9582, 0.7391], ["Nb", 0.5025, 0.2404, 0.542], ["Nb", 0.2741, 0.2915, 0.6199], ["O", 0.7172, 0.9192, 0.8331], ["O", 0.1026, 0.6304, 0.977], ["O", 0.1156, 0.6145, 0.4135], ["O", 0.908, 0.9411, 0.8841], ["O", 0.9654, 0.5679, 0.5578], ["O", 0.6312, 0.7539, 0.7837], ["O", 0.3274, 0.5481, 0.9508], ["O", 0.6825, 0.9767, 0.595], ["O", 0.1418, 0.1298, 0.4151], ["O", 0.1833, 0.1158, 0.8806], ["O", 0.4185, 0.8512, 0.5123], ["O", 0.0043, 0.8251, 0.5833], ["O", 0.9231, 0.4105, 0.4201], ["O", 0.5107, 0.398, 0.5162], ["Al", 0.2081, 0.1844, 0.4731], ["Nb", 0.1887, 0.2806, 0.72], ["O", 0.4077, 0.3081, 0.5851], ["Nb", 0.1251, 0.2011, 0.8355], ["O", 0.6897, 0.5631, 0.8373], ["O", 0.5708, 0.192, 0.7135], ["O", 0.742, 0.2339, 0.7875], ["Al", 0.7202, 0.6049, 0.6242], ["O", 0.6299, 0.6311, 0.9769], ["O", 0.651, 0.2221, 0.574], ["O", 0.91, 0.8241, 0.963]]}, "structure_after_r2scan": {"lattice_angstrom": [[10.9, 0.0, 0.0], [0.0, 10.9, 0.0], [0.0, 0.0, 34.738]], "sites_fractional": [["Ga", 0.0258, 0.0171, 0.3946], ["Ga", 0.2325, 0.2382, 0.3896], ["Ga", 0.0003, 0.5034, 0.3876], ["Ga", 0.2213, 0.7222, 0.393], ["Ga", 0.5135, 0.0123, 0.3916], ["Ga", 0.7418, 0.2301, 0.396], ["Ga", 0.5214, 0.5024, 0.391], ["Ga", 0.7165, 0.7208, 0.3895], ["P", 0.1247, 0.3747, 0.351], ["P", 0.3772, 0.1279, 0.3537], ["P", 0.1265, 0.8731, 0.3549], ["P", 0.3711, 0.6178, 0.3561], ["P", 0.6347, 0.3667, 0.3537], ["P", 0.8791, 0.1212, 0.356], ["P", 0.6226, 0.8748, 0.3529], ["P", 0.871, 0.6278, 0.352], ["Ga", 0.9966, 0.2479, 0.3138], ["Ga", 0.2525, 0.9992, 0.3144], ["Ga", 0.9991, 0.7519, 0.3138], ["Ga", 0.2513, 0.5002, 0.3133], ["Ga", 0.5019, 0.251, 0.3139], ["Ga", 0.7515, 0.9989, 0.3145], ["Ga", 0.4949, 0.7482, 0.3149], ["Ga", 0.7513, 0.4975, 0.3135], ["P", 0.125, 0.125, 0.2746], ["P", 0.375, 0.375, 0.2746], ["P", 0.125, 0.625, 0.2746], ["P", 0.375, 0.875, 0.2746], ["P", 0.625, 0.125, 0.2746], ["P", 0.875, 0.375, 0.2746], ["P", 0.625, 0.625, 0.2746], ["P", 0.875, 0.875, 0.2746], ["Ga", 0.0, 0.0, 0.2353], ["Ga", 0.25, 0.25, 0.2353], ["Ga", 0.0, 0.5, 0.2353], ["Ga", 0.25, 0.75, 0.2353], ["Ga", 0.5, 0.0, 0.2353], ["Ga", 0.75, 0.25, 0.2353], ["Ga", 0.5, 0.5, 0.2353], ["Ga", 0.75, 0.75, 0.2353], ["P", 0.125, 0.375, 0.1961], ["P", 0.375, 0.125, 0.1961], ["P", 0.125, 0.875, 0.1961], ["P", 0.375, 0.625, 0.1961], ["P", 0.625, 0.375, 0.1961], ["P", 0.875, 0.125, 0.1961], ["P", 0.625, 0.875, 0.1961], ["P", 0.875, 0.625, 0.1961], ["Ga", 0.0, 0.25, 0.1569], ["Ga", 0.25, 0.0, 0.1569], ["Ga", 0.0, 0.75, 0.1569], ["Ga", 0.25, 0.5, 0.1569], ["Ga", 0.5, 0.25, 0.1569], ["Ga", 0.75, 0.0, 0.1569], ["Ga", 0.5, 0.75, 0.1569], ["Ga", 0.75, 0.5, 0.1569], ["P", 0.125, 0.125, 0.1177], ["P", 0.375, 0.375, 0.1177], ["P", 0.125, 0.625, 0.1177], ["P", 0.375, 0.875, 0.1177], ["P", 0.625, 0.125, 0.1177], ["P", 0.875, 0.375, 0.1177], ["P", 0.625, 0.625, 0.1177], ["P", 0.875, 0.875, 0.1177], ["Ga", 0.9974, 0.0003, 0.0764], ["Ga", 0.2485, 0.2538, 0.078], ["Ga", 0.0003, 0.4997, 0.0782], ["Ga", 0.2493, 0.7546, 0.0773], ["Ga", 0.4983, 0.9978, 0.0774], ["Ga", 0.7548, 0.2469, 0.0791], ["Ga", 0.4958, 0.5014, 0.0786], ["Ga", 0.748, 0.7543, 0.0785], ["P", 0.1327, 0.3849, 0.0374], ["P", 0.3686, 0.1228, 0.039], ["P", 0.1209, 0.875, 0.0366], ["P", 0.3742, 0.6289, 0.038], ["P", 0.6285, 0.3741, 0.0433], ["P", 0.8661, 0.122, 0.0348], ["P", 0.6235, 0.8753, 0.0363], ["P", 0.8749, 0.63, 0.0418], ["Ga", 0.0113, 0.2458, 0.0041], ["Ga", 0.2281, 0.0172, 0.9985], ["Ga", 0.9974, 0.7405, 0.9973], ["Ga", 0.2258, 0.5446, 0.9959], ["Ga", 0.5138, 0.2385, 0.0064], ["Ga", 0.7222, 0.0106, 0.9929], ["Ga", 0.5153, 0.7314, 0.9977], ["Ga", 0.7312, 0.5211, 0.0072], ["O", 0.5075, 0.0804, 0.7824], ["Nb", 0.4256, 0.7294, 0.6578], ["O", 0.9684, 0.9491, 0.4395], ["Nb", 0.4938, 0.0124, 0.6042], ["O", 0.1563, 0.661, 0.5292], ["Al", 0.6918, 0.5797, 0.9289], ["O", 0.499, 0.7785, 0.7033], ["Nb", 0.9952, 0.6975, 0.5432], ["O", 0.1773, 0.3446, 0.8262], ["O", 0.2595, 0.3048, 0.9276], ["O", 0.8133, 0.1899, 0.7234], ["Al", 0.3968, 0.1459, 0.6939], ["Nb", 0.8062, 0.8618, 0.5787], ["O", 0.2932, 0.532, 0.4765], ["Nb", 0.8616, 0.8657, 0.47], ["Nb", 0.6326, 0.1407, 0.9177], ["Al", 0.2013, 0.4902, 0.8483], ["O", 0.8917, 0.4096, 0.8093], ["O", 0.7644, 0.2402, 0.9299], ["Nb", 0.6759, 0.7319, 0.8309], ["O", 0.0108, 0.6003, 0.6732], ["O", 0.7637, 0.5639, 0.6646], ["O", 0.7537, 0.9911, 0.4827], ["O", 0.566, 0.1575, 0.5008], ["Nb", 0.3816, 0.3855, 0.4736], ["Nb", 0.6456, 0.1308, 0.7495], ["O", 0.7273, 0.1129, 0.8676], ["Nb", 0.8725, 0.6049, 0.7026], ["Al", 0.1617, 0.5463, 0.6679], ["O", 0.0495, 0.5263, 0.863], ["O", 0.8633, 0.0311, 0.5695], ["O", 0.9368, 0.9786, 0.7018], ["Nb", 0.9188, 0.3424, 0.4699], ["O", 0.223, 0.0218, 0.4827], ["O", 0.265, 0.2907, 0.4396], ["O", 0.042, 0.2346, 0.4829], ["O", 0.5138, 0.2541, 0.9097], ["O", 0.318, 0.236, 0.5043], ["O", 0.285, 0.2411, 0.6699], ["O", 0.3451, 0.4702, 0.8727], ["Nb", 0.4125, 0.4187, 0.9283], ["O", 0.5591, 0.5036, 0.9065], ["Nb", 0.3474, 0.0307, 0.7709], ["O", 0.0373, 0.2708, 0.7585], ["O", 0.2822, 0.984, 0.9491], ["O", 0.8213, 0.7932, 0.5295], ["O", 0.959, 0.1362, 0.8246], ["O", 0.4376, 0.5846, 0.8069], ["Nb", 0.5146, 0.4832, 0.8444], ["Al", 0.6212, 0.8061, 0.7335], ["O", 0.1799, 0.4563, 0.6272], ["O", 0.8576, 0.6928, 0.8312], ["O", 0.6104, 0.6206, 0.4118], ["O", 0.7594, 0.7529, 0.7128], ["Al", 0.8171, 0.8478, 0.9244], ["O", 0.1148, 0.131, 0.9778], ["O", 0.8882, 0.9432, 0.7873], ["O", 0.5983, 0.1265, 0.9766], ["Al", 0.8132, 0.4387, 0.5581], ["O", 0.4535, 0.3588, 0.9758], ["O", 0.0308, 0.2715, 0.8851], ["O", 0.5071, 0.0025, 0.9018], ["O", 0.4004, 0.0646, 0.5636], ["O", 0.1784, 0.4443, 0.7079], ["O", 0.7852, 0.2308, 0.4498], ["O", 0.8203, 0.401, 0.5087], ["O", 0.4619, 0.0949, 0.6483], ["Nb", 0.8724, 0.3163, 0.7645], ["O", 0.4449, 0.9422, 0.4336], ["O", 0.965, 0.7296, 0.7378], ["O", 0.7276, 0.9753, 0.9409], ["O", 0.0396, 0.4875, 0.4778], ["O", 0.2182, 0.0892, 0.8028], ["Nb", 0.77, 0.1534, 0.594], ["O", 0.3511, 0.8638, 0.7893], ["O", 0.8213, 0.4662, 0.8929], ["O", 0.7823, 0.7779, 0.4352], ["Al", 0.6733, 0.1188, 0.4659], ["O", 0.9945, 0.7387, 0.4866], ["O", 0.4832, 0.4008, 0.4324], ["O", 0.8109, 0.1349, 0.6452], ["O", 0.5264, 0.6148, 0.6375], ["O", 0.134, 0.2103, 0.5967], ["Nb", 0.3884, 0.8978, 0.9172], ["O", 0.7383, 0.7417, 0.6087], ["Nb", 0.3569, 0.7353, 0.8273], ["Nb", 0.3333, 0.8964, 0.4716], ["Al", 0.8606, 0.3655, 0.9315], ["Al", 0.9054, 0.1291, 0.6858], ["O", 0.0434, 0.2112, 0.6843], ["Nb", 0.878, 0.8758, 0.7396], ["Nb", 0.888, 0.5329, 0.8486], ["O", 0.6959, 0.4972, 0.5841], ["O", 0.3617, 0.0019, 0.7182], ["Nb", 0.838, 0.0112, 0.8446], ["O", 0.4258, 0.8584, 0.6213], ["O", 0.2739, 0.6624, 0.6674], ["O", 0.7886, 0.4791, 0.9597], ["O", 0.2406, 0.7613, 0.4463], ["O", 0.8443, 0.2931, 0.5786], ["O", 0.9942, 0.3113, 0.9546], ["O", 0.6246, 0.1147, 0.4163], ["Nb", 0.141, 0.618, 0.4732], ["O", 0.3105, 0.8222, 0.8735], ["O", 0.523, 0.3408, 0.8244], ["Nb", 0.1298, 0.2064, 0.9246], ["O", 0.7413, 0.7158, 0.9055], ["O", 0.5195, 0.7319, 0.8554], ["O", 0.8576, 0.4572, 0.733], ["O", 0.4544, 0.792, 0.9521], ["O", 0.2977, 0.2027, 0.7404], ["O", 0.2218, 0.6368, 0.8258], ["O", 0.6867, 0.9591, 0.7376], ["Nb", 0.4624, 0.225, 0.5397], ["Nb", 0.2451, 0.3007, 0.617], ["O", 0.7062, 0.9007, 0.8342], ["O", 0.1007, 0.63, 0.9774], ["O", 0.1067, 0.6087, 0.4148], ["O", 0.8999, 0.9251, 0.8847], ["O", 0.9323, 0.5534, 0.5582], ["O", 0.629, 0.7428, 0.7795], ["O", 0.3187, 0.5367, 0.9508], ["O", 0.6618, 0.9646, 0.5971], ["O", 0.1357, 0.1249, 0.4157], ["O", 0.1836, 0.1052, 0.8818], ["O", 0.407, 0.8449, 0.5124], ["O", 0.9752, 0.8058, 0.5855], ["O", 0.9108, 0.4027, 0.4188], ["O", 0.4892, 0.3855, 0.5161], ["Al", 0.1865, 0.1713, 0.4682], ["Nb", 0.1615, 0.28, 0.7166], ["O", 0.3791, 0.3084, 0.5828], ["Nb", 0.1171, 0.1902, 0.8379], ["O", 0.6829, 0.5477, 0.8367], ["O", 0.5431, 0.1974, 0.7143], ["O", 0.7241, 0.2356, 0.7851], ["Al", 0.6809, 0.5944, 0.6216], ["O", 0.6275, 0.6231, 0.9773], ["O", 0.5993, 0.1836, 0.5809], ["O", 0.9021, 0.8252, 0.9654]]}, "definitions": "The barrier for holes is the channel's valence edge less the insulator's, and that for electrons is the insulator's conduction edge less the channel's. By our own rule, the glass's valence edge passes over one filled level for every 20 anions, which in oxides usually puts it 0.2 to 0.7 eV under the highest, and with nitrogen can put it further. Its conduction edge passes over up to as many empty levels that are spread over fewer than ten atoms.", "run_times": ["r²SCAN and HSE06 on the channel's crystal in our DFT code (8 atoms): 15 s on 16 vCPUs (AMD EPYC).", "melt, quench and vibrations of the glass with PET-MAD, 6 runs (96 atoms): 1,932 to 2,363 s each on 4 vCPUs (AMD EPYC).", "r²SCAN relaxation of the glass in our DFT code, 6 runs (96 atoms): 235 to 810 s each on 16 vCPUs (AMD EPYC, Intel Xeon).", "levels of the glass in our DFT code, once with HSE06 and twice with dielectric-dependent PBE0, 6 runs (96 atoms): 204 to 432 s each on 16 vCPUs (AMD EPYC, Intel Xeon).", "melt and quench of the insulator on the channel with PET-MAD, 10 runs (228 atoms): 553 to 1,357 s each on 16 vCPUs (AMD EPYC, Intel Xeon).", "r²SCAN relaxation of the stack in our DFT code, 10 runs (228 atoms): 189 to 453 s each on 16 vCPUs (AMD EPYC, Intel Xeon)."]}